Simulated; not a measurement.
{"formula": "CsAgF3", "space_group": "I4/mcm", "property": "lattice thermal conductivity", "of": {"temperature_K": 300}, "method": {"name": "the phonons' Boltzmann equation with three-phonon, four-phonon and isotope scattering but none by spins, and wave-like tunnelling between branches, on forces from r²SCAN", "program": "The DFT code, phono3py 4.13 and FourPhonon 1.3, with our own scripts for the force constants", "known_error": "In our test of r²SCAN near 300 K on 7 crystals with such strongly damped phonons, it was typically a factor of 1.4 from the measured value, and mostly too low. None of those was a metal or a magnet, or held hydrogen."}, "notes": ["The conductivity is a mean over directions, for the perfect lattice as it is at 0 K, whether or not that survives to this temperature.", "The force constants were fitted to the forces in 44 randomly displaced supercells, without the long-range forces of Born charges, for which the crystal's gap in r²SCAN is too narrow.", "The forces are those of the antiferromagnetic state that was calculated, at 0 K. Heat that the spins carry is left out, and so is their scattering of phonons. That scattering would lower the lattice's part, above all where the spins are disordered. In our test at 300 K, MnF₂, MnO and MnTe, and NiO and Fe₂O₃ with a U, came out at 0.7 to 1.4 times their measured conductivities, but Cr₂O₃ at 3.4 times.", "The strongest bonds set the cubic forces' share, which says little of a loosely held atom.", "The carriers' medians are weighted by the heat that each mode carries, and that of the free path needn't be the product of the other two. These medians follow whichever modes still carry the heat, so more scattering can raise them.", "The carriers' speed along a direction is only its part that way, and the figures that name no direction are of the mean.", "Branches are counted from the lowest at each wavevector.", "The phonons' mesh has 1,134 wavevectors, and a listed mode's share of the heat is that of all its equivalent wavevectors together. The modes nearest Γ also stand for the longer waves that the mesh misses, so their shares, and those of the lowest frequencies, depend on the mesh.", "Tunnelling between branches is in the conductivity, and is left out of the shares of the heat and of the medians.", "The heat capacity and the diffusivity too are the vibrations' alone.", "Wavevectors q are in the reciprocal axes of the conventional cell.", "The remaining notes are on the crystal's structure and ground state.", "r²SCAN can choose the wrong magnetic order, or give one to a crystal that really has none."], "caution": "Some of these results are doubtful; see the notes after them.", "structure": {"cell": {"a": 6.451, "c": 8.585}, "sites": [["Cs", "4a", 0, 0, 0.25], ["Ag", "4d", 0, 0.5, 0], ["F", "4b", 0, 0.5, 0.25], ["F", "8h", 0.2279, 0.7279, 0]], "relaxed_in": "r²SCAN", "starting_structure": "a measured one from the Crystallography Open Database"}, "values": {"conductivity_W_per_m_K": 1.7, "conductivity_by_axis_W_per_m_K": {"a": 1.2, "b": 1.2, "c": 2.5}, "isotopically_pure_conductivity_W_per_m_K": 1.7, "conductivity_in_100_nm_grains_W_per_m_K": 1.5, "conductivity_by_axis_within_one_100_nm_grain_W_per_m_K": {"a": 1.1, "b": 1.1, "c": 2.3}, "frequency_below_which_heat_is_carried_in_100_nm_grains_cm-1": {"50%": 61, "90%": 293}, "percent_of_heat_by_the_lowest_three_branches_in_100_nm_grains": 50, "lattice_thermal_diffusivity_mm2_per_s": 0.78, "isochoric_heat_capacity_MJ_per_m3_K": 2.15, "heat_carriers": {"median_free_path_nm": 5.5, "median_speed_km_per_s": 1.8, "median_lifetime_ps": 3.2, "percent_of_heat_capacity_that_carries_half_the_heat": 2.9}, "heat_carriers_along_the_best_direction": {"median_speed_km_per_s": 2.1, "median_lifetime_ps": 2.0, "percent_of_heat_capacity_that_carries_half_the_heat": 2.7}, "heat_carriers_along_the_worst_direction": {"median_speed_km_per_s": 1.2, "median_lifetime_ps": 4.8, "percent_of_heat_capacity_that_carries_half_the_heat": 0.85}, "frequency_below_which_heat_is_carried_cm-1": {"50%": 52, "90%": 232}, "percent_of_heat_by_frequency_cm-1": {"0 to 50": 47, "50 to 100": 27, "100 to 150": 10, "150 to 200": 2, "200 to 250": 4, "250 to 300": 1, "300 to 350": 3, "over 350": 5}, "percent_of_heat_by_branch": {"1": 19, "2": 17, "3": 20, "4": 1, "5": 1, "6": 1, "7 to 30": 41}, "modes_that_carry_the_most_heat": [{"branch": 3, "at": "q = (1/9, 0, 0)", "equivalent_wavevectors": 4, "frequency_cm-1": 19, "speed_km_per_s": 3.2, "lifetime_ps": 33, "percent_of_heat": 3.5}, {"branch": 3, "at": "q = (1/9, 0, 1/7)", "equivalent_wavevectors": 8, "frequency_cm-1": 30, "speed_km_per_s": 3.8, "lifetime_ps": 12, "percent_of_heat": 3.0}, {"branch": 3, "at": "q = (1/9, 1/9, 1/7)", "equivalent_wavevectors": 8, "frequency_cm-1": 35, "speed_km_per_s": 3.5, "lifetime_ps": 8.9, "percent_of_heat": 1.8}, {"branch": 3, "at": "q = (0, 0, 1/7)", "equivalent_wavevectors": 2, "frequency_cm-1": 25, "speed_km_per_s": 4.2, "lifetime_ps": 18, "percent_of_heat": 1.6}, {"branch": 1, "at": "q = (1/9, 0, 0)", "equivalent_wavevectors": 4, "frequency_cm-1": 10, "speed_km_per_s": 1.8, "lifetime_ps": 45, "percent_of_heat": 1.5}, {"branch": 2, "at": "q = (1/9, 0, 1/7)", "equivalent_wavevectors": 8, "frequency_cm-1": 16, "speed_km_per_s": 2.0, "lifetime_ps": 20, "percent_of_heat": 1.4}, {"branch": 3, "at": "q = (1/9, 1/9, 0)", "equivalent_wavevectors": 4, "frequency_cm-1": 27, "speed_km_per_s": 3.2, "lifetime_ps": 14, "percent_of_heat": 1.3}, {"branch": 1, "at": "q = (1/9, 0, 1/7)", "equivalent_wavevectors": 8, "frequency_cm-1": 15, "speed_km_per_s": 1.9, "lifetime_ps": 21, "percent_of_heat": 1.3}], "heat_capacity_weighted_anharmonic_linewidth_percent_of_frequency": 6.1, "cubic_forces_at_classical_thermal_displacements_percent_of_harmonic": 29, "four_phonon_percent_of_heat_carrying_phonons_scattering": 13, "tunnelling_percent_of_conductivity": 12}, "ground_state": {"method": "r²SCAN", "program": "dft", "energy_above_hull_meV_per_atom": 0, "magnetic_order": "antiferromagnetic"}, "notes_on_the_results": {"notes": ["The conductivity would be 15% higher without four-phonon scattering, and 4% lower in the relaxation-time approximation.", "Our own correction for the longest sound waves, which phono3py's mesh samples poorly, gives 7% of the conductivity.", "The grains' walls are taken to scatter every phonon. The conductivity in grains includes 0.21 W/(m K) of tunnelling, which was calculated again with the walls' scattering added to the modes' widths. The values by axis within one grain include tunnelling.", "Tunnelling isn't calculated again for the mean values without four-phonon scattering and with one isotope of each element, but is held at 0.21 W/(m K).", "By the fitted force constants, the lowest optical mode at Γ is 68 cm⁻¹, moving the atoms mostly perpendicular to c, with 97% of its kinetic energy on Cs; and the lowest mode of the waves that double the cell, at q = (1/2, 0, 1/2), is 53 cm⁻¹, moving the atoms mostly perpendicular to c, with 73% of its kinetic energy on Cs, 16% on Ag and 12% on F. A mode can be low because its atoms are heavy, so these shares needn't show which atom is held most loosely.", "At 300 K its phonons are strongly damped. Heat then also shifts their frequencies, which is left out, and can change the value by a third or more.", "A separate calculation of its harmonic spectrum, by frozen waves, found no imaginary mode at its own wavevectors.", "The remaining notes are on the crystal's structure and ground state.", "Without a U, the gap in r²SCAN of a compound with moments on an open d shell can be several times too narrow."]}, "run_times": {"this_property": ["Drawing of randomly displaced supercells: 1 s on 4 vCPUs (AMD EPYC).", "r²SCAN single point, 48 runs (spin-polarised): from 30 s (60 atoms, 18 k-points) to 7.1 min (100 atoms, 48 k-points) on 16 vCPUs (AMD EPYC), summing to 78 min.", "phono3py and FourPhonon, phonon Boltzmann transport with three-phonon scattering and randomly sampled four-phonon processes, after a fit of force constants to given forces (10 atoms, 1,134 three-phonon q-points): 3.6 min on 16 vCPUs (AMD EPYC).", "Together these used 22 vCPU-hours."]}}